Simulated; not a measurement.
{"formula": "BaEr2Si3O10", "space_group": "P2_1/m", "property": "band gap under pressure", "method": {"name": "r²SCAN, from cells of slightly less and more volume with the shape and atoms relaxed, at 0 K", "program": "our DFT code", "known_error": "In our tests of r²SCAN on nine mostly stiff crystals without moments, the gap's dE/d ln V was on average 1.0 eV from the measured one and its dE/dP 7 meV per GPa, though a soft crystal's error per GPa can be many times that; none of those tests used our PAW files with 4f in the core."}, "notes": ["With 4f held in the core, the band edges are those of the other electrons, and the real crystal may have a 4f level between them.", "The remaining notes are on the crystal's structure and ground state.", "Er is calculated as trivalent, with its 4f electrons held in the core, so their moment and levels are left out. Its PAW file is pslibrary's, regenerated with an added f projector that was set by agreement with VASP.", "The gap in r²SCAN is usually too narrow, but the 4f levels that are left out, above all Pr's and Tb's, can really lie inside a wide gap, and make the real one narrower still."], "values": {"gap_slope_with_pressure_meV_per_GPa": 53.0, "gap_slope_with_log_volume_eV": -5.51, "least_direct_gap_slope_with_log_volume_eV": -5.51, "hydrostatic_bulk_modulus_GPa": 104}, "structure": {"cell": {"a": 5.376, "b": 12.154, "c": 6.822, "beta": 106.68}, "sites": [["Ba", "2e", 0.2396, 0.25, 0.4812], ["Er", "4f", 0.1549, 0.5999, 0.1823], ["Si", "2e", 0.4196, 0.25, 0.0119], ["Si", "4f", 0.3048, 0.5599, 0.7131], ["O", "2e", 0.1241, 0.25, 0.8637], ["O", "2e", 0.634, 0.25, 0.8881], ["O", "4f", 0.1034, 0.5488, 0.8528], ["O", "4f", 0.1612, 0.6207, 0.5008], ["O", "4f", 0.438, 0.056, 0.6924], ["O", "4f", 0.4519, 0.1426, 0.162]], "relaxed_in": "r²SCAN", "starting_structure": "a measured one from the Crystallography Open Database"}, "ground_state": {"method": "r²SCAN", "program": "our DFT code", "energy_above_hull_meV_per_atom": 0, "band_gap_eV": 5.6, "magnetic_order_without_4f_moments": "none"}, "notes_on_the_results": {"notes": ["With 2% less and more volume (steps of 0.02 in ln V), and the shape and atoms relaxed, the pressure changes by +2.17 and −1.99 GPa, which is a bulk modulus of 104 GPa. Each 1% of volume changes a by 0.32%, b by 0.45% and c by 0.21%, and the angles too.", "The r²SCAN gap changes by +111 meV when squeezed and by −110 meV when stretched, so dE/d ln V is −5.51 eV and dE/dP is 53.0 meV per GPa.", "The gap stays direct, so the least direct gap has nearly the same slope."]}, "run_times": {"this_property": ["Our DFT code, r²SCAN relaxation in a fixed cell, 7 runs (32 atoms, 105 k-points): from 27 s (3 steps) to 50 s (5 steps) on 16 vCPUs (AMD EPYC), summing to 4.7 min.", "Our DFT code, r²SCAN single point with band energies, 3 runs (32 atoms, 24 k-points, bands at 36 k-points): 13 to 15 s each on 16 vCPUs (AMD EPYC), summing to 42 s.", "Together these used 86 vCPU-minutes."]}}